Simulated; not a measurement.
{"formula": "ZnMn2O4", "space_group": "Fddd", "property": "refractive index and optical absorption", "method": {"name": "r²SCAN+U by independent particles, moved to HSE06's gap, without excitons, local fields, phonons or spin–orbit coupling", "program": "dft", "known_error": "We have no test on magnets, and in our tests on 54 other crystals with direct gaps over 1.2 eV, it missed the refractive index measured below the gap by 3% on average."}, "notes": ["In a magnet one shift for all transitions is crude, and those within an ion's own shell, which colour many such crystals, are missing.", "The onsets share the error of HSE06's gap. In our tests on 44 magnetic insulators of 3d metals, HSE06 missed the measured gap, mostly an edge of absorption, by 0.7 eV on average, and was usually too wide.", "Coordinates of k are in the reciprocal axes of the conventional cell.", "The remaining notes are on the crystal's structure and ground state.", "In our tests on oxides, the gap in r²SCAN with a U missed measured ones by 0.5 eV on average, and was about as often too wide as too narrow.", "r²SCAN+U can choose the wrong magnetic order, or give one to a crystal that really has none.", "With a U, an order of the d orbitals can distort a crystal far more than it really does."], "structure": {"origin_choice": 2, "cell": {"a": 8.056, "b": 8.125, "c": 9.265}, "sites": [["Zn", "8a", 0.125, 0.125, 0.125], ["Mn", "16d", 0.5, 0.5, 0.5], ["O", "32h", 0.0115, 0.0123, 0.7454]], "relaxed_in": "r²SCAN+U (U = 1.7 eV on Mn)", "starting_structure": "a calculated one from the Materials Project"}, "values": {"refractive_index_at_long_wavelengths": 2.12, "electronic_permittivity": 4.49, "refractive_index_at_589_nm": 2.2, "refractive_index_at_589_nm_by_polarisation": {"along a": 2.3, "along b": 2.27, "along c": 2.02}, "birefringence_at_long_wavelengths": 0.275, "birefringence_at_589_nm": 0.288, "abbe_number": 16, "onset_of_direct_absorption_at_1_per_μm_eV": 3.02, "onset_above_band_gap_eV": 0.09, "onset_of_direct_absorption_at_10_per_μm_eV": 3.54, "direct_absorption_at_589_nm_per_μm": 0, "efficiency_of_an_ideal_solar_cell_0.5_μm_thick_by_direct_absorption_percent": 4.1}, "measured": ["Measured on ZnMn2O4 (hetaerolite, I41/amd): refractive index 2.14 (at 589 nm, along c).", "Measured on ZnMn2O4 (hetaerolite, I41/amd): refractive index 2.34 (at 589 nm, in the basal plane).", "Measured on ZnMn2O4 (hetaerolite, I41/amd): refractive index 2.1 (at 589 nm, along c).", "Measured on ZnMn2O4 (I41/amd): refractive index 2.35 (at 589 nm, middle principal value).", "Measured on ZnMn2O4 (hetaerolite, I41/amd): refractive index 2.35 (at 589 nm, in the basal plane)."], "ground_state": {"method": "r²SCAN+U", "program": "dft", "energy_above_hull_meV_per_atom": 0, "magnetic_order": "antiferromagnetic"}, "notes_on_the_results": {"notes": ["Every transition is moved up by 1.46 eV, which makes the least direct gap 3.02 eV, as in HSE06. The band gap in HSE06 is 2.93 eV, and without phonons nothing is absorbed between the two.", "The transition across r²SCAN+U's least direct gap, at a point near k = (0, 0.93, 0.5), is weak: its Kane energy 2|p|²/m is 0.16 eV, as a mean over polarisations (0.00 along a, 0.00 along b and 0.49 along c). The first transition at that point whose mean Kane energy is 1 eV or more lies 2.62 eV higher.", "Some polarisation reaches 1 per μm at 3.02 eV, and at 3.24 eV all of them do, a spread of 0.22 eV. By axis, it is first reached at 3.23 eV along a, 3.24 eV along b and 3.02 eV along c.", "Up to 10 eV, the mean ε₂, smoothed by 0.1 eV, has peaks of 1.3 at 3.6 eV, 5.9 at 6.7 eV and 5.3 at 7.7 eV.", "Sunlight (AM1.5G) offers 2.3 mA/cm² above the band gap of 2.93 eV, of which a film 500 nm thick on a mirror, with no reflection at its front, absorbs 1.7 by direct transitions. With only the radiative loss of a perfect absorber with that gap, a film's efficiency would be 4.1%.", "The remaining notes are on the crystal's structure and ground state.", "The crystal's structure is within 0.1 Å of space group I4_1/amd.", "The crystal's relaxation began in space group Fd-3m with 14 atoms in the primitive cell, and didn't keep that symmetry."]}, "run_times": {"this_property": ["HSE06 single point with band energies (14 atoms, 4×4×4 k-mesh, bands at 5 k-points, spin-polarised): 42 s on 16 vCPUs (Intel Xeon).", "r²SCAN+U single point with independent-particle optics (14 atoms, 245 k-points, 123 bands, k·p interpolation between the k-points, spin-polarised): 61 s on 16 vCPUs (Intel Xeon).", "r²SCAN+U single point with independent-particle optics (14 atoms, 245 k-points, 1 k-point for the optics, 40 empty bands, spin-polarised): 27 s on 16 vCPUs (AMD EPYC).", "Together these used 35 vCPU-minutes."]}}